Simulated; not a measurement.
{"formula": "WRuB4", "space_group": "P-6m2", "property": "electric field gradients and quadrupole couplings", "method": {"name": "r²SCAN", "program": "dft", "known_error": "In our tests on 74 crystals, 83 quadrupole couplings of various elements lay typically 10% from the measured ones, and within 25% four times in five, though small ones can be far off."}, "notes": ["The gradients are for atoms at rest. Vzz is the tensor's principal value of largest size. A coupling is the size of eQVzz/h, for the isotope's tabulated quadrupole moment Q (Stone, IAEA, INDC(NDS)-0833, 2021). A site's number counts its element's sites in the structure's order.", "Spin–orbit coupling is left out, which can move the gradients at and beside W. In our tests it moved some heavy elements' by next to nothing, and Bi's in Bi₂Se₃ by over half.", "We haven't compared a gradient at W with measurement, so the known error doesn't cover it."], "caution": "Some of these results are doubtful; see the notes after them.", "values": {"sites": {"W": {"Vzz_1e21_V_per_m2": -26.1, "asymmetry": 0.0}, "Ru": {"Vzz_1e21_V_per_m2": -10.2, "asymmetry": 0.0, "isotope": "101Ru", "quadrupole_coupling_size_MHz": 113, "highest_NQR_line_MHz": 33.9}, "B1": {"Vzz_1e21_V_per_m2": -0.57, "asymmetry": 0.0, "Vzz_axis": "along c", "isotope": "11B", "quadrupole_coupling_size_MHz": 0.56, "highest_NQR_line_MHz": 0.28}, "B2": {"Vzz_1e21_V_per_m2": -0.41, "asymmetry": 0.0, "Vzz_axis": "along c", "isotope": "11B", "quadrupole_coupling_size_MHz": 0.4, "highest_NQR_line_MHz": 0.2}}}, "structure": {"cell": {"a": 2.915, "c": 7.488}, "sites": [["W", "1a", 0, 0, 0], ["Ru", "1d", "1/3", "2/3", 0.5], ["B", "2g", 0, 0, 0.3], ["B", "2h", "1/3", "2/3", 0.2087]], "relaxed_in": "r²SCAN", "starting_structure": "a calculated one, made by putting other elements into a structure from the Materials Project or the Crystallography Open Database and relaxing it with the learned potential PET-OMat"}, "ground_state": {"method": "r²SCAN", "program": "dft", "energy_above_hull_meV_per_atom": 44, "magnetic_order": "none"}, "notes_on_the_results": {"notes": ["By Löwdin's projections, B1's p orbital along the axis of Vzz holds 0.92 electrons, and the two across it 0.77 each on average; B2's p orbital along the axis of Vzz holds 0.95 electrons, and the two across it 0.80 each on average. These counts move charge from anions to cations, so they compare only between sites with like neighbours, and to about 0.03 electron. In our tests an imbalance of under 0.2 electron followed the gradient poorly.", "At W and Ru, a coarser mesh of k-points may change the gradient by up to a quarter, or by 0.04 × 10²¹ V/m² where it is small.", "The remaining notes are on the crystal's structure and ground state.", "The crystal lies 44 meV per atom above another structure of this formula, one from our own calculations in space group Pmma."]}, "run_times": {"this_property": ["r²SCAN single point with electric field gradients, 2 runs (6 atoms): 13 s (4,356 k-points) and 22 s (8,624 k-points) on 4 vCPUs (AMD EPYC).", "r²SCAN single point (6 atoms, 2,023 k-points): 8 s on 4 vCPUs (AMD EPYC).", "Together these used 2.9 vCPU-minutes."]}}